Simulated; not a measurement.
{"formula": "MgCo5(P2O7)4", "space_group": "P-1", "property": "refractive index and optical absorption", "method": {"name": "r²SCAN+U by independent particles, moved to HSE06's gap, without excitons, local fields, phonons or spin–orbit coupling", "program": "dft", "known_error": "We have no test on magnets, and in our tests on 54 other crystals with direct gaps over 1.2 eV, it missed the refractive index measured below the gap by 3% on average."}, "notes": ["HSE06 can hold up moments and open a false gap in a compound that is really a metal, as many with one d electron or a mixed valence are.", "The onsets share the error of HSE06's gap. In our tests on 44 magnetic insulators of 3d metals, HSE06 missed the measured gap, mostly an edge of absorption, by 0.7 eV on average, and was usually too wide.", "The remaining notes are on the crystal's structure and ground state.", "In our tests on oxides, the gap in r²SCAN with a U missed measured ones by 0.5 eV on average, and was about as often too wide as too narrow.", "r²SCAN+U can choose the wrong magnetic order, or give one to a crystal that really has none."], "caution": "Some of these results are doubtful; see the notes after them.", "values": {"refractive_index_at_long_wavelengths": 1.8, "electronic_permittivity": 3.23, "refractive_index_at_589_nm": 2.0, "refractive_index_at_589_nm_by_polarisation": {"nearly perpendicular to the ab plane": 1.82, "at 7° from b": 1.99, "nearly perpendicular to the bc plane": 2.18}, "birefringence_at_long_wavelengths": 0.131, "birefringence_at_589_nm": 0.361, "abbe_number": null, "onset_of_direct_absorption_at_1_per_μm_eV": 1.48, "onset_above_band_gap_eV": 0.0, "onset_of_direct_absorption_at_10_per_μm_eV": 2.76, "direct_absorption_at_589_nm_per_μm": 0.48, "efficiency_of_an_ideal_solar_cell_0.5_μm_thick_by_direct_absorption_percent": 18.4}, "structure": {"cell": {"a": 7.479, "b": 7.859, "c": 9.741, "alpha": 75.47, "beta": 87.68, "gamma": 88.77}, "sites": [["Mg", "1a", 0, 0, 0], ["Co", "1f", 0.5, 0, 0.5], ["Co", "2i", 0.2274, 0.6758, 0.5688], ["Co", "2i", 0.3004, 0.5897, 0.1187], ["P", "2i", 0.1084, 0.3584, 0.8003], ["P", "2i", 0.1656, 0.3069, 0.5149], ["P", "2i", 0.3339, 0.8943, 0.235], ["P", "2i", 0.4476, 0.7714, 0.8185], ["O", "2i", 0.0106, 0.2727, 0.4236], ["O", "2i", 0.0634, 0.549, 0.1619], ["O", "2i", 0.0653, 0.2864, 0.6648], ["O", "2i", 0.1548, 0.2035, 0.9175], ["O", "2i", 0.1631, 0.9389, 0.1606], ["O", "2i", 0.2321, 0.4963, 0.4639], ["O", "2i", 0.2519, 0.4955, 0.7483], ["O", "2i", 0.2949, 0.7347, 0.93], ["O", "2i", 0.3084, 0.1718, 0.5223], ["O", "2i", 0.3216, 0.8693, 0.3965], ["O", "2i", 0.3809, 0.8081, 0.6665], ["O", "2i", 0.4035, 0.3642, 0.1508], ["O", "2i", 0.4276, 0.7322, 0.2005], ["O", "2i", 0.4755, 0.0459, 0.1723]], "relaxed_in": "r²SCAN+U (U = 2.3 eV on Co)", "starting_structure": "a calculated one from the Materials Project"}, "ground_state": {"method": "r²SCAN+U", "program": "dft", "energy_above_hull_meV_per_atom": 80, "magnetic_order": "antiferromagnetic", "kind_of_order_is_decided_in_this_method": false}, "notes_on_the_results": {"notes": ["Every transition is moved up by 0.99 eV, which makes the least direct gap 1.48 eV, as in HSE06. That is also its band gap.", "The transition across r²SCAN+U's least direct gap is forbidden or nearly so: its Kane energy 2|p|²/m is under 0.01 eV. No transition at that point up to 3.0 eV higher has a mean Kane energy of 1 eV.", "Some polarisation reaches 1 per μm at 1.48 eV, and each has done so by 2.33 eV. But they don't all reach it at once until 2.52 eV.", "Up to 8 eV, the mean ε₂, smoothed by 0.1 eV, has a peak of 1.9 at 3.5 eV.", "Light of 589 nm lies above the direct gap, so the index there is the real part of a complex one, which we haven't tested and which can change fast with the wavelength. The mean index doesn't rise from 656 nm to 486, where it is 1.97 and 1.93, so it has no Abbe number.", "Sunlight (AM1.5G) offers 29.6 mA/cm² above the band gap of 1.48 eV, of which a film 500 nm thick on a mirror, with no reflection at its front, absorbs 17.1. With only the radiative loss of a perfect absorber with that gap, a film's efficiency would be 18.4%. That is as uncertain as the absorption near the edge.", "The shift exceeds the gap that it corrects, so the strength of the absorption near the edge is uncertain. Where that absorption is strong, the index is uncertain too, even at long wavelengths. In a magnet one shift for all transitions is crude, and those within an ion's own shell, which colour many such crystals, are missing.", "The remaining notes are on the crystal's structure and ground state.", "The crystal's relaxation began in space group P1 with 42 atoms in the primitive cell, and ended within 0.03 Å of the higher symmetry of space group P-1."]}, "run_times": {"this_property": ["HSE06 single point with band energies (84 atoms, 4 k-points, bands at 1 k-point, spin-polarised): 2.5 min on 32 vCPUs (AMD EPYC).", "r²SCAN+U single point with independent-particle optics (84 atoms, 48 k-points, 593 bands, k·p interpolation between the k-points, spin-polarised): 9.4 min on 32 vCPUs (AMD EPYC).", "r²SCAN+U single point with independent-particle optics (84 atoms, 48 k-points, 1 k-point for the optics, 145 empty bands, spin-polarised): 72 min on 16 vCPUs (AMD EPYC).", "Together these used 26 vCPU-hours."]}}